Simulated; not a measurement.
{"formula": "RbAmGeS4", "space_group": "P2_1", "property": "Bader charges", "method": {"name": "r²SCAN+rVV10, with Bader's analysis of the density", "program": "our DFT code", "known_error": "In our tests on over 100 crystals, our DFT code's and VASP's mean charges of an element differed by 0.01 e in the median, and by about 0.3 e at most, in perchlorates, where our DFT code's match a calculation with all the electrons."}, "notes": ["A Bader charge is not an oxidation state: in a salt it's usually smaller, and in an alloy it also counts how the atoms share the space.", "Our own script averages the atoms' charges, and gives any maximum of the density on a bond between two like atoms of a non-metal or metalloid to those atoms.", "The values leave out spin–orbit coupling.", "The remaining notes are on the crystal's structure and ground state.", "Nearly all the compounds of Am from which the hull is built are copies of like elements' compounds, so a missing competing phase is likelier than usual.", "A partly filled 5f shell has several states in r²SCAN, and a calculation can end in one that is up to 0.1 eV per atom above the lowest, with another gap and another ranking of the magnetic orders. In our tests against measurement, r²SCAN bound trivalent americium too weakly, by about 0.8 eV for each Am atom, and tetravalent by 0.4. So it can make americium divalent where it really isn't.", "The ground state's moments on americium are the spins alone, without the orbital moments that spin–orbit coupling brings. In trivalent americium, the usual kind, the orbital moment cancels the spin, so americium may really have no moment.", "r²SCAN puts the filled 5f levels of americium too high and the empty ones too low, so the real gap may be much wider than r²SCAN's.", "The ground state's two gaps alone don't show whether spin–orbit coupling has inverted the bands.", "With spin–orbit coupling a gap in r²SCAN+rVV10 is usually too narrow, unless the bands are inverted, so it needn't be nearer the real one than the gap without.", "r²SCAN+rVV10 can choose the wrong magnetic order, or give one to a crystal that really has none."], "caution": "The crystal's structure or ground state is in some doubt; see the notes after the results.", "values": {"mean_charges_e": {"Rb": 0.84, "Am": 1.82, "Ge": 1.4, "S": -1.01}, "mean_basin_volumes_Å3": {"Rb": 28.4, "Am": 20.2, "Ge": 12.1, "S": 31.3}}, "structure": {"cell": {"a": 6.572, "b": 6.738, "c": 8.867, "beta": 108.28}, "sites": [["Rb", "2a", 0.2368, 0, 0.4371], ["Am", "2a", 0.2645, 0.0313, 0.9452], ["Ge", "2a", 0.286, 0.4855, 0.1763], ["S", "2a", 0.0709, 0.4269, 0.9324], ["S", "2a", 0.091, 0.4841, 0.3359], ["S", "2a", 0.4682, 0.7487, 0.7818], ["S", "2a", 0.4816, 0.7579, 0.2001]], "relaxed_in": "r²SCAN+rVV10", "starting_structure": "a guess, made by putting other elements into another crystal's structure, with its cell estimated from like compounds, by learned potentials and a fit to DFT's volumes"}, "ground_state": {"method": "r²SCAN+rVV10", "program": "our DFT code", "energy_above_hull_meV_per_atom": 0, "magnetic_order": "ferromagnetic", "kind_of_order_is_decided_in_this_method": false}, "notes_on_the_results": {"notes": ["The remaining notes are on the crystal's structure and ground state.", "The magnetic order is undecided, since the lowest states are too close to rank with confidence."]}, "run_times": {"this_property": ["Our DFT code, r²SCAN+rVV10 single point with Bader charges (14 atoms, 120 k-points, spin-polarised): 51 s on 16 vCPUs (AMD EPYC)."]}}